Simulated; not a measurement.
{"formula": "CaTiS3", "space_group": "P1", "property": "band gap", "method": {"name": "HSE06, without phonons or spin–orbit coupling, but for the values that name the coupling", "program": "dft", "known_error": "In our tests on 150 semiconductors to which it gave 1 to 4 eV, HSE06 missed the measured gap by 0.3 eV on average, and was up to about 1 eV too narrow in ionic ones."}, "notes": ["HSE06's band edges were sought on its k-mesh, at points where the ground state's bands lie at or near their edges, and where its own levels pointed to a narrower gap. So a place that symmetry doesn't fix is usually taken from those bands, and is only rough.", "Coordinates of k are in the reciprocal axes of the conventional cell."], "structure": {"cell": {"a": 5.977, "b": 6.755, "c": 6.973, "alpha": 113.18, "beta": 102.94, "gamma": 103.67}, "sites": [["Ca", "1a", 0, 0, 0], ["Ca", "1a", 0.3971, 0.444, 0.6798], ["Ti", "1a", 0.1434, 0.8133, 0.5103], ["Ti", "1a", 0.6126, 0.7876, 0.4063], ["S", "1a", 0.218, 0.4807, 0.2909], ["S", "1a", 0.3698, 0.0132, 0.3547], ["S", "1a", 0.4632, 0.9309, 0.8197], ["S", "1a", 0.7425, 0.673, 0.1205], ["S", "1a", 0.8171, 0.5994, 0.583], ["S", "1a", 0.9767, 0.1229, 0.6493]], "relaxed_in": "r²SCAN", "starting_structure": "a calculated one from the Alexandria database"}, "values": {"band_gap_eV": 1.74, "gap_type": "indirect", "valence_top_at": "near k = (0.05, 0.26, 0.29)", "conduction_bottom_at": "zone-boundary point k = (0, 0, 0.5)", "least_direct_gap_eV": 1.82, "least_direct_gap_at": "zone-boundary point k = (0, 0, 0.5)", "band_gap_with_spin_orbit_eV": 1.74}, "ground_state": {"method": "r²SCAN", "program": "dft", "energy_above_hull_meV_per_atom": 109, "band_gap_eV": 1.12, "magnetic_order": "none"}, "notes_on_the_results": {"notes": ["At their nearest, the two edges' k-points lie 0.28 Å⁻¹ apart.", "Spin–orbit coupling doesn't change the gap in r²SCAN on this structure, and so is taken not to change HSE06's."]}, "run_times": {"this_property": ["HSE06 single point with band energies (10 atoms, 80 k-points, bands at 6 k-points): 51 s on 16 vCPUs (Intel Xeon).", "r²SCAN+SOC single point with band energies (10 atoms, 48 k-points, with a search for the band edges over many further k-points): 49 s on 16 vCPUs (Intel Xeon).", "Together these used 27 vCPU-minutes.", "Of these, the runs added for a study of the band edges with spin–orbit coupling (methods run: r²SCAN+SOC) used 13 vCPU-minutes.", "A calculation may also rest on runs that weren't added for it."]}}